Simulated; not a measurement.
{"series": "Zr through openings in monolayer 1H-MoS₂", "what_changes": "the opening", "about": "These values are gathered from the members' own records, and the series may have further members that aren't given here. A pair of members is compared in the methods that have both. The methods disagree on it if two put it in opposite orders, each by more than any stated margin, and it's otherwise too close to tell if one is within that margin. Signs are counted likewise. A percentage is null where the mean size is within the margin. Agreement between methods doesn't show that they're right.", "quantities": [{"quantity": "the barrier for one neutral atom to pass through, from where it lands on the upper face (0 where it falls into the opening; a low one can hide a deep trap, as it leaves out the energy to get away), in eV", "methods_and_checks": ["Plane-wave PAW DFT in our DFT code, on a neutral, free-standing sheet. r²SCAN+rVV10 (in TaS₂ and NbS₂, rev-vdW-DF2) relaxed the minima and paths, which the learned potential PET-MAD-S 1.6 proposed, and the other functionals are single points at its structures. The barriers are unchecked, as we found no measured one for a metal's passage through a known opening. Against related measurements, mostly on supported sheets or bulk crystals, r²SCAN+rVV10 missed two of our marks. Taking a top under the free atom's energy plus 0.3 eV as passable, it gave 4 of 5 reported outcomes (3 of them inferred with DFT's help), but not the only one that was blocked, Au at bilayer silica. For K on graphene it gave a binding 46% (0.46 eV) stronger, and a height just over 7% lower, than those on graphite, against marks of 25% and 7%. It met our marks on 6 bond lengths in graphene's holes (1.2% off on average; 4 are EXAFS fits of N-doped carbon powders) and on adatoms' sites and magnetism (5 of 6 right, but not Co's site). The search can miss a lower path or minimum. A second one, with other random starts and twice the effort, moved 5 of 58 random cases' barriers by over 0.1 eV: one down by 0.4 eV (53%), and four up by 8 to 14%. Another learned potential led DFT to a barrier over 0.1 eV lower in 2 of 27 (by 4 to 5%), and to such a deeper minimum in 1 of 28 (by 7% of its binding). Cells about twice as large moved 10 barriers by 0.05 eV on average (1.5% of their mean, but 45% of the smallest), and their binding energies by up to 7%, though the cases that depend most on the k-mesh weren't among them. In 4 cases VASP, on the same structures, differed by up to 0.02 eV in the barrier (at most 8%) and up to 0.13 eV in the binding energy (29% of that one)."], "members": [{"member": "Nb in place of one Mo", "note": "In r²SCAN+rVV10 the cell's moment is 3 μB at the upper landing and 1 at the top, so the barrier assumes that the spin changes freely on the way.", "r²SCAN+rVV10": 3.43, "HSE06+rVV10": 2.8, "rev-vdW-DF2": 3.25, "RPBE": 3.64}, {"member": "O in place of both S atoms of one column", "note": "In r²SCAN+rVV10 the cell's moment is 2 μB at the upper landing and 0 at the top, so the barrier assumes that the spin changes freely on the way.", "r²SCAN+rVV10": 2.58, "HSE06+rVV10": 1.88, "rev-vdW-DF2": 2.63, "RPBE": 2.86}, {"member": "O in place of one S of the upper face", "note": "On the way from below the atom meets a trap, out of which it has to climb about 3.2 eV in r²SCAN+rVV10, more than the barrier from that side. In r²SCAN+rVV10 the cell's moment is 2 μB at the upper landing and 0 at the top, so the barrier assumes that the spin changes freely on the way.", "r²SCAN+rVV10": 3.1, "HSE06+rVV10": 2.67, "rev-vdW-DF2": 3.06, "RPBE": 3.15}, {"member": "Re in place of one Mo", "r²SCAN+rVV10": 2.01, "HSE06+rVV10": 1.47, "rev-vdW-DF2": 2.05, "RPBE": 2.28}, {"member": "a 21.8° tilt boundary of pentagons and heptagons, with Mo–Mo bonds", "note": "In r²SCAN+rVV10 the cell's moment is 2 μB at the upper landing and 0 at the top, so the barrier assumes that the spin changes freely on the way. In r²SCAN+rVV10 the opening holds the atom 3.8 eV more tightly than the perfect sheet does, so getting away costs more than passing.", "r²SCAN+rVV10": 2.06, "HSE06+rVV10": 1.77, "rev-vdW-DF2": 2.09, "RPBE": 2.19}, {"member": "a 21.8° tilt boundary of pentagons and heptagons, with S–S bonds", "note": "A trap lies on the path, out of which the atom has to climb about 1.7 eV in r²SCAN+rVV10, more than the barrier from above. A negative barrier means that those single points put the top's structure under the landing's, so that they show no barrier at that structure. In r²SCAN+rVV10 the opening holds the atom 5.0 eV more tightly than the perfect sheet does, so getting away costs more than passing.", "r²SCAN+rVV10": 0.06, "HSE06+rVV10": 0.08, "rev-vdW-DF2": -0.01, "RPBE": -0.01}, {"member": "no defect", "note": "A trap lies on the path, out of which the atom has to climb about 3.9 eV in r²SCAN+rVV10, more than the barrier from above.", "r²SCAN+rVV10": 2.63, "HSE06+rVV10": 1.94, "rev-vdW-DF2": 2.68, "RPBE": 2.9}, {"member": "one Mo vacancy", "note": "From above the atom relaxes as far as it does from below, so no barrier was found on the way in. What holds it back is the depth of its minimum. In r²SCAN+rVV10 the opening holds the atom 11.0 eV more tightly than the perfect sheet does, so getting away costs more than passing.", "r²SCAN+rVV10": 0.0}, {"member": "one S vacancy in the upper face", "r²SCAN+rVV10": 5.41, "HSE06+rVV10": 5.54, "rev-vdW-DF2": 5.21, "RPBE": 5.02}, {"member": "two S vacancies, one in each face and as close as they can be", "r²SCAN+rVV10": 4.11, "HSE06+rVV10": 3.68, "rev-vdW-DF2": 4.04, "RPBE": 4.29}, {"member": "two neighbouring S vacancies in the upper face", "r²SCAN+rVV10": 4.2, "HSE06+rVV10": 4.07, "rev-vdW-DF2": 4.02, "RPBE": 4.24}, {"member": "a vacancy of one Mo and three of its S neighbours (cut from the upper face)", "note": "From above the atom relaxes as far as it does from below, so no barrier was found on the way in. What holds it back is the depth of its minimum. From below, another drop stopped further out, at a height of -2.6 Å and 3.1 eV higher in r²SCAN+rVV10, and the hop in from there wasn't climbed. In r²SCAN+rVV10 the opening holds the atom 5.3 eV more tightly than the perfect sheet does, so getting away costs more than passing.", "r²SCAN+rVV10": 0.0}, {"member": "two neighbouring empty S columns", "note": "A trap lies on the path, out of which the atom has to climb about 2.8 eV in r²SCAN+rVV10, more than the barrier from above. In r²SCAN+rVV10 the cell's moment is 0 μB at the upper landing and 2 at the top, so the barrier assumes that the spin changes freely on the way. In r²SCAN+rVV10 the opening holds the atom 3.8 eV more tightly than the perfect sheet does, so getting away costs more than passing.", "r²SCAN+rVV10": 2.39, "HSE06+rVV10": 2.17, "rev-vdW-DF2": 2.47, "RPBE": 2.61}, {"member": "three empty S columns about one ring", "note": "In r²SCAN+rVV10 the cell's moment is 0 μB at the upper landing and 2 at the top, so the barrier assumes that the spin changes freely on the way. In r²SCAN+rVV10 the opening holds the atom 4.4 eV more tightly than the perfect sheet does, so getting away costs more than passing.", "r²SCAN+rVV10": 2.51, "HSE06+rVV10": 2.27, "rev-vdW-DF2": 2.48, "RPBE": 2.78}, {"member": "a vacancy of one Mo and all its six S neighbours", "note": "In r²SCAN+rVV10 the opening holds the atom 5.7 eV more tightly than the perfect sheet does, so getting away costs more than passing. The program couldn't confirm that the top is a first-order saddle. The finer k-mesh moved r²SCAN+rVV10's barrier from 0.53 to 0.44 eV, so it probably depends on the cell's size too. ", "r²SCAN+rVV10": 0.44, "HSE06+rVV10": 0.23, "rev-vdW-DF2": 0.2, "RPBE": 0.41}], "agreement": {"margin": 0.1, "all methods": {"on_each_member's_sign": {"agree": 12, "disagree": 0, "too_close_to_tell": 1}, "on_each_pair's_order": {"agree": 70, "disagree": 4, "too_close_to_tell": 4}}, "HSE06+rVV10 against r²SCAN+rVV10": {"on_each_member's_sign": {"agree": 12, "disagree": 0, "too_close_to_tell": 1}, "on_each_pair's_order": {"agree": 70, "disagree": 3, "too_close_to_tell": 5}, "mean_difference": -0.335, "mean_absolute_difference_as_percent_of_the_mean_size": 13.3, "mean_absolute_difference_in_changes_between_members_as_percent_of_their_mean_size": 18.7}, "rev-vdW-DF2 against r²SCAN+rVV10": {"on_each_member's_sign": {"agree": 12, "disagree": 0, "too_close_to_tell": 1}, "on_each_pair's_order": {"agree": 73, "disagree": 0, "too_close_to_tell": 5}, "mean_difference": -0.0585, "mean_absolute_difference_as_percent_of_the_mean_size": 3.6, "mean_absolute_difference_in_changes_between_members_as_percent_of_their_mean_size": 7.7}, "RPBE against r²SCAN+rVV10": {"on_each_member's_sign": {"agree": 12, "disagree": 0, "too_close_to_tell": 1}, "on_each_pair's_order": {"agree": 74, "disagree": 0, "too_close_to_tell": 4}, "mean_difference": 0.11, "mean_absolute_difference_as_percent_of_the_mean_size": 6.9, "mean_absolute_difference_in_changes_between_members_as_percent_of_their_mean_size": 12.4}}}, {"quantity": "the atom's binding energy in the deepest minimum that was found at the opening with the sheet's atoms in their places, from the free atom (positive where it binds), in eV", "methods_and_checks": ["Plane-wave PAW DFT in our DFT code, on a neutral, free-standing sheet. r²SCAN+rVV10 (in TaS₂ and NbS₂, rev-vdW-DF2) relaxed the minima and paths, which the learned potential PET-MAD-S 1.6 proposed, and the other functionals are single points at its structures. The barriers are unchecked, as we found no measured one for a metal's passage through a known opening. Against related measurements, mostly on supported sheets or bulk crystals, r²SCAN+rVV10 missed two of our marks. Taking a top under the free atom's energy plus 0.3 eV as passable, it gave 4 of 5 reported outcomes (3 of them inferred with DFT's help), but not the only one that was blocked, Au at bilayer silica. For K on graphene it gave a binding 46% (0.46 eV) stronger, and a height just over 7% lower, than those on graphite, against marks of 25% and 7%. It met our marks on 6 bond lengths in graphene's holes (1.2% off on average; 4 are EXAFS fits of N-doped carbon powders) and on adatoms' sites and magnetism (5 of 6 right, but not Co's site). The search can miss a lower path or minimum. A second one, with other random starts and twice the effort, moved 5 of 58 random cases' barriers by over 0.1 eV: one down by 0.4 eV (53%), and four up by 8 to 14%. Another learned potential led DFT to a barrier over 0.1 eV lower in 2 of 27 (by 4 to 5%), and to such a deeper minimum in 1 of 28 (by 7% of its binding). Cells about twice as large moved 10 barriers by 0.05 eV on average (1.5% of their mean, but 45% of the smallest), and their binding energies by up to 7%, though the cases that depend most on the k-mesh weren't among them. In 4 cases VASP, on the same structures, differed by up to 0.02 eV in the barrier (at most 8%) and up to 0.13 eV in the binding energy (29% of that one)."], "members": [{"member": "Nb in place of one Mo", "note": "In r²SCAN+rVV10 a minimum with an atom of the sheet out of its place lies 0.52 eV deeper.", "r²SCAN+rVV10": 4.43, "HSE06+rVV10": 4.74, "rev-vdW-DF2": 4.6, "RPBE": 3.9}, {"member": "O in place of both S atoms of one column", "note": "In r²SCAN+rVV10 a minimum with an atom of the sheet out of its place lies 0.94 eV deeper.", "r²SCAN+rVV10": 4.11, "HSE06+rVV10": 4.49, "rev-vdW-DF2": 4.44, "RPBE": 3.52}, {"member": "O in place of one S of the upper face", "note": "In r²SCAN+rVV10 a minimum with an atom of the sheet out of its place lies 0.97 eV deeper.", "r²SCAN+rVV10": 4.15, "HSE06+rVV10": 4.57, "rev-vdW-DF2": 4.46, "RPBE": 3.51}, {"member": "Re in place of one Mo", "note": "In r²SCAN+rVV10 a minimum with an atom of the sheet out of its place lies 1.93 eV deeper.", "HSE06+rVV10": 3.9, "rev-vdW-DF2": 4.0, "RPBE": 3.16}, {"member": "a 21.8° tilt boundary of pentagons and heptagons, with Mo–Mo bonds", "r²SCAN+rVV10": 6.72, "HSE06+rVV10": 7.42, "rev-vdW-DF2": 6.86, "RPBE": 5.92}, {"member": "a 21.8° tilt boundary of pentagons and heptagons, with S–S bonds", "r²SCAN+rVV10": 7.99, "HSE06+rVV10": 8.84, "rev-vdW-DF2": 8.21, "RPBE": 6.98}, {"member": "no defect", "note": "In r²SCAN+rVV10 a minimum with an atom of the sheet out of its place lies 1.3 eV deeper.", "r²SCAN+rVV10": 2.96, "HSE06+rVV10": 3.13, "rev-vdW-DF2": 3.4, "RPBE": 2.52}, {"member": "one Mo vacancy", "r²SCAN+rVV10": 13.92, "HSE06+rVV10": 15.06, "rev-vdW-DF2": 13.73, "RPBE": 12.64}, {"member": "one S vacancy in the upper face", "r²SCAN+rVV10": 6.73, "HSE06+rVV10": 7.24, "rev-vdW-DF2": 6.94, "RPBE": 5.99}, {"member": "two S vacancies, one in each face and as close as they can be", "r²SCAN+rVV10": 6.27, "HSE06+rVV10": 6.86, "rev-vdW-DF2": 6.5, "RPBE": 5.54}, {"member": "two neighbouring S vacancies in the upper face", "r²SCAN+rVV10": 6.82, "HSE06+rVV10": 7.3, "rev-vdW-DF2": 7.06, "RPBE": 6.15}, {"member": "a vacancy of one Mo and three of its S neighbours (cut from the upper face)", "r²SCAN+rVV10": 8.27, "HSE06+rVV10": 8.73, "rev-vdW-DF2": 8.5, "RPBE": 7.67}, {"member": "two neighbouring empty S columns", "note": "In r²SCAN+rVV10 a minimum with an atom of the sheet out of its place lies 0.54 eV deeper.", "r²SCAN+rVV10": 6.79, "HSE06+rVV10": 7.41, "rev-vdW-DF2": 7.02, "RPBE": 6.07}, {"member": "three empty S columns about one ring", "r²SCAN+rVV10": 7.39, "HSE06+rVV10": 7.7, "rev-vdW-DF2": 7.83, "RPBE": 6.84}, {"member": "a vacancy of one Mo and all its six S neighbours", "note": "The program couldn't confirm that the top is a first-order saddle. The finer k-mesh moved r²SCAN+rVV10's barrier from 0.53 to 0.44 eV, so it probably depends on the cell's size too. ", "r²SCAN+rVV10": 8.61, "HSE06+rVV10": 8.59, "rev-vdW-DF2": 9.01, "RPBE": 8.31}]}]}